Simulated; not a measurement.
{"subject": "Diffusion of one Cu adatom at a close-packed step, with Mg in every second site of its edge, of Cu(100)", "series": ["Cu adatoms at a close-packed step of Cu(100), with a solute in its edge, in which the solute changes"], "substrate": "The cell has Cu₇₈Mg₂ and one adatom, in 10.07 × 11.54 Å at 84°, and is 22.9 Å high. It was cut from the fcc crystal (a = 3.561 Å in r²SCAN+rVV10), with close-packed rows along x, and its lowest 40 atoms are held. The slab is the vicinal (9 1 1) face, whose straight steps have no kinks and lie only four or five rows apart. The added element's arrangement is a chosen model, and wasn't compared with others, such as mixed, clustered or misfitted ones. The clean slab was relaxed in each semilocal method, also from one random shake, which found nothing lower by over 0.02 eV. No other reconstruction was tried, whatever the real face does.", "method": {"r²SCAN+rVV10": "Plane-wave PAW in the DFT code, with a cutoff of 450 eV (the middle of a smooth one), 3 × 3 k-points centred on Γ, Gaussian smearing of 0.15 eV extrapolated to zero, and a dipole correction. Sites and saddles were run without spin, unless a test of each found a lower magnetic state. Each site and saddle is converged to 0.03 eV/Å on DFT's own forces, and each saddle's DFT curvature along its path is negative or nearly zero, unless a doubt says otherwise. Forces had an SCF tolerance of 1e-6 eV an atom, which is looser than the default. Each energy had the default, and the program's search for lower electronic states.", "PBEsol": "Converged in the same way at its own lattice constant (+0.1%), with a cutoff of 420 eV. Its points began at r²SCAN+rVV10's, and it had no search of its own for other sites or paths.", "RPBE": "Converged in the same way at its own lattice constant (+3.2%), with a cutoff of 420 eV. Its points began at r²SCAN+rVV10's, and it had no search of its own for other sites or paths.", "search": "The learned potential PET-MAD-S v1.6.0 and then PET-OMAD-S v1.0.0, corrected to this case's 67 r²SCAN+rVV10 points, proposed the structures. From 35 unlike places it found 9 sites and traced 9 paths between sites, and 4 exchanges with one surface atom, of which DFT followed the lowest if it came within about 0.6 eV of the hops. Every energy here is DFT's, but which sites a saddle joins, and the stability of each point in other directions, rest on that corrected potential.", "left_out": "The energies have no zero-point or thermal part, and no spin–orbit coupling. The cell is neutral, and the surface has no defects but those named."}, "known_errors": ["Against 5 measured barriers along steps, r²SCAN+rVV10's median error is 35% (0.27 eV), and against 10 measured Ehrlich–Schwoebel barriers it is 0.15 eV (120% of their mean size), with 0.68 eV the worst. PBEsol's are 39% and 136%, and RPBE's 30% and 98%. Always guessing the median measured value would err by 18% and 0.05 eV (44%), so both miss our marks. It was noticed afterwards that one measured descent probably counts from a trap at the step's brink. Counted so, r²SCAN+rVV10's median error falls to 0.10 eV (85%), which still misses. Real steps have kinks, at which descent can be easier. On flat faces, mostly of metals, r²SCAN+rVV10's barriers have a median error of 26% against 87 measurements, which misses our mark of 20%.", "Against 26 measured adsorption energies of metal atoms, nearly all on metals, r²SCAN+rVV10's median error is 26% (0.53 eV; always guessing the measured median gives 15%), and it binds too strongly in 21. That misses our mark of 10%.", "A harder search from other starts, begun on another potential, was made for 7 random cases of this sort (1 slower one had not ended, and may do worse). It changed none of 27 barriers by over 0.03 eV, and 1 more had a value in only one of the searches. Rearranged structures are only met by chance, and it met one over 0.1 eV below the usual search's lowest in none of those cases.", "In 4 random cases at steps, one more layer with a finer k-mesh and more vacuum changed barriers by a mean of 0.02 eV (4% of their mean size) and at most 0.05 eV, and adsorption energies by a mean of 0.01 eV (1% or less of their mean size) and at most 0.01 eV. It changed one case's Ehrlich–Schwoebel barriers by more, from +0.09 to -0.06 eV by a hop, and from -0.07 to -0.16 by exchange. Wider terraces weren't tried. "], "meanings": "An adsorption energy is from the clean slab and the free atom, and is negative where the atom binds. The terrace's hop runs along the step, between the first and second rows behind the edge's own. A barrier for descending counts from the lowest site at the brink, or from the terrace's if the brink has none. An Ehrlich–Schwoebel barrier is the descent's saddle less that of the terrace's hop. In an exchange the adatom takes the place of an atom of the edge, and pushes it out to the step's foot. Exchange on the terrace and along the foot isn't covered, though on some (100) faces it is the terrace's easier move.", "doubts": ["Some of these results are doubtful; see the notes after them."], "energies_eV": {"barrier for hopping on the terrace": {"r²SCAN+rVV10": 0.639, "PBEsol": 0.642, "RPBE": 0.519}, "barrier for hopping along the step's foot": {"r²SCAN+rVV10": 0.587, "PBEsol": 0.581, "RPBE": 0.438}, "barrier for descending by a hop": {"r²SCAN+rVV10": 0.742, "PBEsol": 0.741, "RPBE": 0.528}, "Ehrlich–Schwoebel barrier, by a hop": {"r²SCAN+rVV10": 0.239, "PBEsol": 0.224, "RPBE": 0.058}, "barrier for descending by exchange": {"r²SCAN+rVV10": 0.184, "PBEsol": 0.207, "RPBE": 0.273}, "Ehrlich–Schwoebel barrier, by exchange": {"r²SCAN+rVV10": -0.319, "PBEsol": -0.311, "RPBE": -0.198}, "energy at the step's foot, from the terrace": {"r²SCAN+rVV10": -0.556, "PBEsol": -0.542, "RPBE": -0.421}, "adsorption energy at the step's foot": {"r²SCAN+rVV10": -3.993, "PBEsol": -3.934, "RPBE": -2.952}, "adsorption energy in the rearranged structure": {"r²SCAN+rVV10": -4.153}}, "agreement_between_methods": ["The barrier for hopping along the step's foot spans 0.149 eV among these 3 methods, or 28% of their mean size.", "The adsorption energy at the step's foot spans 1.041 eV among these 3 methods, or 29% of their mean size.", "Of descent by a hop and descent by exchange, descent by exchange is lower in r²SCAN+rVV10, PBEsol and RPBE.", "They agree on the sign of each energy that more than one of them gives."], "rates_per_second": {"about": "At 25, 100, 250 and 400 °C, for crossing one copy of that saddle from the site that its barrier counts from, by transition-state theory with no tunnelling or recrossing. Every method takes r²SCAN+rVV10's prefactors, which treat the adatom alone, on a held slab, as a quantum harmonic oscillator. The prefactors haven't been checked against measurements, and an error of 0.1 eV in a barrier changes a rate 49-fold at 25 °C and 5.6-fold at 400 °C.", "hopping on the terrace": {"prefactor": "3.7e12, 3.7e12, 3.6e12, 3.6e12 (from vibrations of 3.7, 3.9 and 5.2 THz at the site, and 3.6 and 5.7 THz across the saddle)", "r²SCAN+rVV10": "5.8e1, 8.6e3, 2.5e6, 6.0e7", "PBEsol": "5.2e1, 7.8e3, 2.4e6, 5.7e7", "RPBE": "6.2e3, 3.6e5, 3.6e7, 4.7e8", "fastest_over_slowest": "1.2e2, 46, 15, 8.3"}, "hopping along the step's foot": {"prefactor": "3.8e12, 3.8e12, 3.8e12, 3.7e12 (from vibrations of 3.5, 4.3 and 5.3 THz at the site, and 3.8 and 5.5 THz across the saddle)", "r²SCAN+rVV10": "4.5e2, 4.5e4, 8.3e6, 1.5e8", "PBEsol": "5.7e2, 5.4e4, 9.5e6, 1.7e8", "RPBE": "1.5e5, 4.6e6, 2.3e8, 2.0e9", "fastest_over_slowest": "3.3e2, 1.0e2, 27, 13"}, "descending by a hop": {"prefactor": "1.5e13, 1.5e13, 1.4e13, 1.4e13 (from vibrations of 3.2, 3.8 and 5.1 THz at the site, and 0.8 and 5.6 THz across the saddle)", "r²SCAN+rVV10": "4.2e0, 1.4e3, 1.0e6, 4.0e7", "PBEsol": "4.4e0, 1.4e3, 1.1e6, 4.1e7", "RPBE": "1.7e4, 1.1e6, 1.2e8, 1.6e9", "fastest_over_slowest": "4.1e3, 7.8e2, 1.2e2, 40"}, "descending by exchange": {"prefactor": "3.7e12, 3.7e12, 3.6e12, 3.6e12 (assumed to be that for hopping on the terrace, so these rates may be tenfold off or more)", "r²SCAN+rVV10": "2.8e9, 1.2e10, 6.1e10, 1.5e11", "PBEsol": "1.2e9, 5.9e9, 3.7e10, 1.0e11", "RPBE": "8.9e7, 7.5e8, 8.5e9, 3.3e10", "fastest_over_slowest": "32, 16, 7.2, 4.6"}}, "sites_and_saddles_in_r²SCAN+rVV10": {"terrace site": {"nearest_neighbours_A": "1 Cu at 2.37, 1 Cu at 2.38, 2 Cu at 2.39", "distance_beyond_the_edge's_row_A": -3.75, "height_over_the_edge's_row_A": 1.72, "most_displaced_atom_of_the_slab": "Cu, by 0.05 Å", "adatom's_Bader_charge_e": -0.05, "adatom's_Hirshfeld_moment_muB": 0.0, "change_in_the_work_function_eV": -0.08, "atoms_around_the_adatom_A": "Cu 0.00 0.00 0.00; Cu -1.29 1.43 -1.38; Cu 1.29 -1.01 -1.73; Cu 1.28 1.52 -1.32; Cu -1.27 -1.05 -1.73; Cu 0.00 0.52 -3.30; Cu 0.00 -1.97 -3.66; Cu 2.50 0.52 -3.29; Cu -2.52 0.52 -3.29; Cu -0.02 3.01 -2.90"}, "saddle on the terrace": {"energy_over_the_terrace_site_eV": 0.639, "nearest_neighbours_A": "2 Cu at 2.28", "distance_beyond_the_edge's_row_A": -3.72, "height_over_the_edge's_row_A": 1.96, "most_displaced_atom_of_the_slab": "Cu, by 0.07 Å", "adatom's_Bader_charge_e": -0.02, "adatom's_Hirshfeld_moment_muB": 0.0, "change_in_the_work_function_eV": -0.13, "adatom's_rough_share_of_the_motion_along_the_path": 0.94, "atoms_around_the_adatom_A": "Cu 0.00 0.00 0.00; Cu 0.00 1.59 -1.64; Cu 0.00 -1.01 -2.05; Cu 2.48 1.39 -1.59; Cu -2.49 1.40 -1.59; Cu 2.49 -1.03 -1.96; Cu -2.49 -1.02 -1.96; Cu 1.26 0.53 -3.55; Cu -1.26 0.53 -3.55; Cu 0.00 -3.46 -2.38"}, "site at the brink": {"energy_over_the_terrace_site_eV": 0.136, "nearest_neighbours_A": "1 Cu at 2.33, 1 Cu at 2.39, 1 Cu at 2.42, 1 Mg at 2.57", "distance_beyond_the_edge's_row_A": -1.37, "height_over_the_edge's_row_A": 1.78, "most_displaced_atom_of_the_slab": "Mg, by 0.19 Å", "adatom's_Bader_charge_e": -0.34, "adatom's_Hirshfeld_moment_muB": 0.0, "change_in_the_work_function_eV": 0.01, "atoms_around_the_adatom_A": "Cu 0.00 0.00 0.00; Cu -1.15 -0.91 -1.82; Cu -1.02 1.58 -1.47; Cu 1.41 -0.88 -1.75; Mg 1.52 1.81 -1.01; Cu 0.21 0.67 -3.36; Mg -3.54 1.63 -1.07; Cu -2.34 0.67 -3.32; Cu 0.18 -1.82 -3.71; Cu -1.07 -3.36 -2.20; Cu -3.63 -0.94 -1.84"}, "saddle of the descent by a hop": {"energy_over_the_terrace_site_eV": 0.877, "nearest_neighbours_A": "1 Cu at 2.23", "distance_beyond_the_edge's_row_A": 0.83, "height_over_the_edge's_row_A": 2.03, "most_displaced_atom_of_the_slab": "Mg, by 0.17 Å", "adatom's_Bader_charge_e": -0.43, "adatom's_Hirshfeld_moment_muB": 0.0, "change_in_the_work_function_eV": 0.03, "adatom's_rough_share_of_the_motion_along_the_path": 0.98, "atoms_around_the_adatom_A": "Cu 0.00 0.00 0.00; Cu 0.02 -0.53 -2.17; Mg -2.42 -0.43 -1.54; Mg 2.46 -0.43 -1.54; Cu 0.02 -2.99 -2.40; Cu -1.25 1.06 -3.52; Cu 1.29 1.07 -3.52"}, "saddle of the descent by exchange": {"energy_over_the_terrace_site_eV": 0.32, "nearest_neighbours_A": "2 Cu at 2.31, 1 Cu at 2.46, 1 Mg at 2.60", "distance_beyond_the_edge's_row_A": -0.96, "height_over_the_edge's_row_A": 1.38, "most_displaced_atom_of_the_slab": "Mg, by 1.25 Å, with its neighbours 1 Cu at 2.55, 1 Cu at 2.56, 1 Cu at 2.60, 1 Cu at 2.77, 1 Cu at 2.79 Å", "adatom's_Bader_charge_e": -0.35, "adatom's_Hirshfeld_moment_muB": 0.0, "change_in_the_work_function_eV": -0.01, "adatom's_rough_share_of_the_motion_along_the_path": 0.5, "atoms_around_the_adatom_A": "Cu 0.00 0.00 0.00; Cu -1.02 -1.43 -1.50; Cu 1.54 1.28 -1.15; Cu 1.55 -1.28 -1.42; Mg -0.89 2.40 -0.46; Cu 0.29 0.21 -2.96; Cu -3.28 1.15 -1.15; Cu -2.17 0.19 -3.02; Cu 0.36 2.75 -2.66; Cu -3.50 -1.31 -1.47; Cu 0.32 -2.28 -3.37; Cu 2.84 0.22 -2.96"}, "site at the step's foot": {"energy_over_the_terrace_site_eV": -0.556, "nearest_neighbours_A": "1 Cu at 2.37, 1 Cu at 2.38, 1 Cu at 2.43, 2 Cu at 2.47", "distance_beyond_the_edge's_row_A": 2.43, "height_over_the_edge's_row_A": 0.02, "most_displaced_atom_of_the_slab": "Cu, by 0.07 Å", "adatom's_Bader_charge_e": -0.09, "adatom's_Hirshfeld_moment_muB": 0.0, "change_in_the_work_function_eV": -0.01, "atoms_around_the_adatom_A": "Cu 0.00 0.00 0.00; Cu 1.31 -0.85 -1.79; Cu -1.31 -0.85 -1.79; Cu 0.00 -2.40 -0.36; Cu -1.26 1.62 -1.37; Cu 1.26 1.63 -1.37; Mg 2.50 -2.31 0.09; Mg -2.50 -2.32 0.09; Cu 0.00 0.65 -3.35; Cu 0.00 -1.83 -3.73"}, "saddle along the step's foot": {"energy_over_the_terrace_site_eV": 0.031, "nearest_neighbours_A": "1 Cu at 2.27, 1 Cu at 2.42, 1 Cu at 2.60, 1 Mg at 2.63", "distance_beyond_the_edge's_row_A": 2.34, "height_over_the_edge's_row_A": 0.26, "most_displaced_atom_of_the_slab": "Mg, by 0.19 Å", "adatom's_Bader_charge_e": -0.25, "adatom's_Hirshfeld_moment_muB": 0.0, "change_in_the_work_function_eV": 0.01, "adatom's_rough_share_of_the_motion_along_the_path": 0.9, "atoms_around_the_adatom_A": "Cu 0.00 0.00 0.00; Cu -0.24 -0.73 -2.13; Cu -0.27 1.78 -1.62; Cu -1.41 -2.12 -0.55; Mg 1.07 -2.40 -0.06; Cu 2.25 -0.71 -1.91; Cu 2.22 1.72 -1.59; Cu -2.77 -0.68 -1.98; Cu -2.78 1.75 -1.63; Cu 1.03 0.78 -3.58; Cu -1.52 0.80 -3.58; Cu -0.22 -3.24 -2.40"}, "rearranged structure": {"energy_over_the_terrace_site_eV": -0.716, "nearest_neighbours_A": "2 Cu at 2.43, 2 Cu at 2.44, 1 Cu at 2.47, 2 Cu at 2.51, 1 Mg at 2.63", "distance_beyond_the_edge's_row_A": -0.04, "height_over_the_edge's_row_A": 0.07, "most_displaced_atom_of_the_slab": "Mg, by 2.49 Å, with its neighbours 1 Cu at 2.61, 1 Cu at 2.62, 1 Cu at 2.63, 1 Cu at 2.64, 1 Cu at 2.65 Å", "adatom's_Bader_charge_e": -0.36, "adatom's_Hirshfeld_moment_muB": 0.0, "change_in_the_work_function_eV": -0.14, "atoms_around_the_adatom_A": "Cu 0.00 0.00 0.00; Cu 2.43 0.06 0.01; Cu -2.43 0.06 0.01; Cu -1.26 -0.93 -1.88; Cu 1.26 -0.93 -1.88; Cu 0.00 -2.45 -0.33; Cu 1.27 1.62 -1.42; Cu -1.28 1.62 -1.43; Mg -0.01 2.55 0.66; Cu 0.00 0.63 -3.39; Cu -2.52 -2.42 -0.32; Cu 2.53 -2.42 -0.32"}}, "clean_surface": {"work_function_eV": {"r²SCAN+rVV10": 4.1, "PBEsol": 4.11, "RPBE": 3.89}}, "free_atom": {"moment_muB": {"r²SCAN+rVV10": 1.0, "PBEsol": 1.0, "RPBE": 1.0}}, "notes_on_the_results": {"doubts": ["The search in r²SCAN+rVV10 ended with a site or path that DFT hadn't converged and that might change a barrier.", "The search met a structure in which the atom has gone beneath the surface, or displaced or reacted with its atoms, and which is 0.16 eV lower in r²SCAN+rVV10. So any barriers are those of a metastable adatom. In r²SCAN+rVV10 that structure is the exchange's end."]}, "run_times": ["r²SCAN+rVV10 relaxation of a bulk metal in the DFT code (1 atoms): 8 s on 8 vCPUs (AMD EPYC).", "r²SCAN+rVV10 relaxation of a clean slab (80 atoms): 441 s on 16 vCPUs (AMD EPYC).", "search for sites and paths on the learned potential PET-MAD-S v1.6.0 (81 atoms): 965 s on 8 vCPUs (AMD EPYC).", "r²SCAN+rVV10 single points that steer the search in the DFT code, 7 runs (81 atoms): 96 to 400 s each on 16 vCPUs (AMD EPYC, Intel Xeon).", "search for sites and paths on the learned potential PET-OMAD-S v1.0.0, corrected to the DFT points so far, 6 runs (81 atoms): 135 to 465 s each on 8 vCPUs (AMD EPYC, Intel Xeon).", "r²SCAN+rVV10 points that settle a minimum, and its search for lower states, in the DFT code, 8 runs (81 atoms): 498 to 1,134 s each on 16 vCPUs (AMD EPYC, Intel Xeon).", "r²SCAN+rVV10 points that settle a saddle, and its search for lower states, in the DFT code, 8 runs (81 atoms): 647 to 2,681 s each on 16 vCPUs (AMD EPYC, Intel Xeon).", "search for sites and paths on the learned potential PET-OMAD-S v1.0.0, corrected to the DFT points so far (81 atoms): 234 s on 16 vCPUs (AMD EPYC).", "r²SCAN+rVV10 single point of a clean slab, with the search for lower states, in the DFT code (80 atoms): 761 s on 16 vCPUs (AMD EPYC).", "r²SCAN+rVV10 states of a free atom in the DFT code (1 atoms): 31 s on 8 vCPUs (AMD EPYC).", "r²SCAN+rVV10 single points for the adatom's vibrations in the DFT code, 6 runs (81 atoms): 231 to 539 s each on 16 vCPUs (AMD EPYC, Intel Xeon).", "PBEsol relaxation of a bulk metal in the DFT code (1 atoms): 7 s on 8 vCPUs (AMD EPYC).", "PBEsol relaxation of a clean slab, 2 runs (80 atoms): 79 to 848 s each on 16 vCPUs (Intel Xeon).", "PBEsol single point of a clean slab, with the search for lower states, in the DFT code (80 atoms): 296 s on 16 vCPUs (Intel Xeon).", "PBEsol states of a free atom in the DFT code (1 atoms): 11 s on 8 vCPUs (AMD EPYC).", "PBEsol points that settle a minimum, and its search for lower states, in the DFT code, 3 runs (81 atoms): 439 to 836 s each on 16 vCPUs (Intel Xeon).", "PBEsol points that settle a saddle, and its search for lower states, in the DFT code, 6 runs (81 atoms): 244 to 744 s each on 16 vCPUs (AMD EPYC, Intel Xeon).", "RPBE relaxation of a bulk metal in the DFT code (1 atoms): 6 s on 8 vCPUs (AMD EPYC).", "RPBE relaxation of a clean slab, 2 runs (80 atoms): 105 to 278 s each on 16 vCPUs (AMD EPYC, Intel Xeon).", "RPBE single point of a clean slab, with the search for lower states, in the DFT code (80 atoms): 276 s on 16 vCPUs (AMD EPYC).", "RPBE states of a free atom in the DFT code (1 atoms): 11 s on 8 vCPUs (AMD EPYC).", "RPBE points that settle a minimum, and its search for lower states, in the DFT code, 3 runs (81 atoms): 252 to 711 s each on 16 vCPUs (AMD EPYC, Intel Xeon).", "RPBE points that settle a saddle, and its search for lower states, in the DFT code, 6 runs (81 atoms): 279 to 717 s each on 16 vCPUs (AMD EPYC, Intel Xeon)."]}